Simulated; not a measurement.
{"formula": "Ag3Au2Zn", "space_group": "Cmmm", "property": "electric field gradients and quadrupole couplings", "method": {"name": "r²SCAN", "program": "dft", "known_error": "These runs use's own PAW data, which differ from the ground state's."}, "notes": ["The gradients are for atoms at rest. Vzz is the tensor's principal value of largest size. A coupling is the size of eQVzz/h, for the isotope's tabulated quadrupole moment Q (Stone, IAEA, INDC(NDS)-0833, 2021). A site's number counts its element's sites in the structure's order.", "Spin–orbit coupling is left out, which can move the gradients at and beside Au. In our tests it moved some heavy elements' by next to nothing, and Bi's in Bi₂Se₃ by over half."], "caution": "Some of these results are doubtful; see the notes after them.", "structure": {"cell": {"a": 3.959, "b": 12.028, "c": 4.238}, "sites": [["Ag", "2a", 0, 0, 0], ["Ag", "4i", 0, 0.3338, 0], ["Au", "4j", 0, 0.1595, 0.5], ["Zn", "2c", 0.5, 0, 0.5]], "relaxed_in": "r²SCAN", "starting_structure": "a calculated one from the Alexandria database"}, "values": {"sites": {"Ag1": {"Vzz_1e21_V_per_m2": 3.73, "asymmetry": 0.68}, "Ag2": {"Vzz_1e21_V_per_m2": 2.03, "asymmetry": 0.47}, "Au": {"Vzz_1e21_V_per_m2": -3.26, "asymmetry": 0.56, "Vzz_axis": "along c", "isotope": "197Au", "quadrupole_coupling_size_MHz": 43.1, "highest_NQR_line_MHz": 22.6}, "Zn": {"Vzz_1e21_V_per_m2": 2.04, "asymmetry": 0.21, "isotope": "67Zn", "quadrupole_coupling_size_MHz": 6.03, "highest_NQR_line_MHz": 1.79}}}, "ground_state": {"method": "r²SCAN", "program": "dft", "energy_above_hull_meV_per_atom": 26, "magnetic_order": "none"}, "notes_on_the_results": {"notes": ["At Au, a coarser mesh of k-points changes the gradient by 7%.", "By Löwdin's projections in the DFT code, Au's d orbitals hold 9.80 electrons, and dxy + dx²−y² − (dxz + dyz)/2 − dz² is −0.01, with z along the axis of Vzz. These counts move charge from anions to cations, so they compare only between sites with like neighbours, and to about 0.03 electron. A positive imbalance makes Vzz more positive, but uneven p orbitals, which aren't counted, often outweigh it.", "The gradient at Au is less sure than the known error says. Those of linear gold(I) were 11 to 38% too small, and those of square-planar gold(III) up to 1.9 mm/s off, most of all where the measured one is near zero.", "At Ag1, Ag2 and Zn, a coarser mesh of k-points may change the gradient by up to a quarter, or by 0.04 × 10²¹ V/m² where it is small."]}, "run_times": {"this_property": ["r²SCAN single point with electric field gradients (6 atoms, 3,900 k-points): 58 s on 4 vCPUs (Intel Xeon).", "r²SCAN single point with electric field gradients on a coarser k-mesh as a check (6 atoms, 1,920 k-points): 45 s on 4 vCPUs (Intel Xeon).", "r²SCAN single point (6 atoms, 864 k-points): 21 s on 4 vCPUs (AMD EPYC).", "Together these used 8.3 vCPU-minutes."]}}